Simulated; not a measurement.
{"formula": "ZrP2O7", "space_group": "Pnnm", "property": "spin–orbit splittings at the band edges", "method": {"name": "r²SCAN with spin–orbit coupling", "program": "dft", "known_error": "In our tests on 11 semiconductors with no atom heavier than tellurium, r²SCAN's split-off energies were typically 5% under the measured ones (in Carrier and Wei, arXiv:cond-mat/0403409), while its gaps are usually too narrow, and its spin splittings have had only one test against measurement (Sakano et al., arXiv:1205.3005)."}, "notes": ["The bands, and so the gap, were made self-consistent with spin–orbit coupling, with no atom moved.", "The crystal has an inversion, which with time reversal keeps every level twofold, so no band's spins are split.", "The remaining notes are on the crystal's structure and ground state.", "A real form can lie above another if it is made at high pressure or temperature. DFT can also misrank two forms, as r²SCAN puts rutile above anatase, and hcp Co above bcc.", "The gap in r²SCAN is typically 20 to 30% too narrow, by our tests."], "caution": "The crystal's structure or ground state is in some doubt; see the notes after the results.", "values": {"r²SCAN_gap_without_the_coupling_eV": 4.9, "r²SCAN_gap_with_the_coupling_eV": 4.9, "valence_top_at": "Γ", "conduction_bottom_at": "Γ", "valence_spin_splitting_meV": 0, "valence_spin_splitting_coefficient_α_eV_Å": 0, "conduction_spin_splitting_meV": 0, "conduction_spin_splitting_coefficient_α_eV_Å": 0}, "structure": {"cell": {"a": 6.797, "b": 8.482, "c": 5.442}, "sites": [["Zr", "2a", 0, 0, 0], ["P", "4g", 0.1889, 0.3932, 0], ["O", "2c", 0, 0.5, 0], ["O", "4g", 0.1189, 0.2242, 0], ["O", "8h", 0.198, 0.933, 0.2691]], "relaxed_in": "r²SCAN", "starting_structure": "a measured one from the Crystallography Open Database"}, "ground_state": {"method": "r²SCAN", "program": "dft", "energy_above_hull_meV_per_atom": 19, "magnetic_order": "none"}, "notes_on_the_results": {"notes": ["Without the coupling, neither edge is a threefold level that lies clear of the other bands, so no split-off energy is given.", "The remaining notes are on the crystal's structure and ground state.", "Its volume ends 6% larger than in the measured structure from which it began, which is beyond the usual error.", "The crystal lies 19 meV per atom above another structure of this formula, one built by analogy with a form of HfP₂O₇, in space group P2_1/c."]}, "run_times": {"this_property": ["r²SCAN+SOC single point with band energies (20 atoms, 36 k-points, with a search for the band edges over many further k-points): 14 s on 16 vCPUs (AMD EPYC)."]}}